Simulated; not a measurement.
{"formula": "La3Ir2Ga4", "space_group": "C2/m", "property": "Mössbauer parameters", "of": {"nucleus": "193Ir"}, "method": {"name": "r²SCAN", "program": "dft", "known_error": "These runs use's own PAW data, which differ from the ground state's."}, "notes": ["Spin–orbit coupling is left out, which can move the gradients at and beside Ir. In our tests it moved some heavy elements' by next to nothing, and Bi's in Bi₂Se₃ by over half.", "The line was fitted to shifts from −2.26 to +0.26 mm/s, so one outside that range may be further off."], "structure": {"cell": {"a": 10.766, "b": 4.572, "c": 8.424, "beta": 103.03}, "sites": [["La", "2a", 0, 0, 0], ["La", "4i", 0.3877, 0, 0.2997], ["Ir", "4i", 0.3118, 0, 0.6316], ["Ga", "4i", 0.1075, 0, 0.4113], ["Ga", "4i", 0.2819, 0, 0.9159]], "relaxed_in": "r²SCAN", "starting_structure": "a calculated one from the Alexandria database"}, "values": {"sites": {"Ir": {"isomer_shift_mm_per_s": 0.38, "quadrupole_splitting_mm_per_s": 1.83, "Vzz_1e21_V_per_m2": 11.6, "asymmetry": 0.38, "Vzz_axis": "at 81° to its shortest bond (to Ga)"}}}, "ground_state": {"method": "r²SCAN", "program": "dft", "energy_above_hull_meV_per_atom": 75, "magnetic_order": "none"}, "notes_on_the_results": {"notes": ["The parameters are for atoms at rest. Velocities are for the γ ray of 73 keV. The splitting has the sign of eQVzz, for the ground level's tabulated quadrupole moment Q of +751 mb (Stone, IAEA, INDC(NDS)-0833, 2021).", "By Löwdin's projections in the DFT code, Ir's d orbitals hold 8.06 electrons, and dxy + dx²−y² − (dxz + dyz)/2 − dz² is +0.01, with z along the axis of Vzz. These counts move charge from anions to cations, so they compare only between sites with like neighbours, and to about 0.03 electron. A positive imbalance makes Vzz more positive, but uneven p orbitals, which aren't counted, often outweigh it.", "The isomer shift is against Ir metal, from the density at the nucleus by a straight line that is fitted to the measured shifts of 7 sites. So few sites make the known error itself unsure, and five of them are complex ions, which we calculated in salts of our own choice."]}, "run_times": {"this_property": ["r²SCAN single point with electric field gradients (9 atoms, 1,920 k-points): 88 s on 16 vCPUs (Intel Xeon).", "r²SCAN single point with electric field gradients on a coarser k-mesh as a check (9 atoms, 960 k-points): 73 s on 4 vCPUs (Intel Xeon).", "r²SCAN single point (9 atoms, 480 k-points): 22 s on 16 vCPUs (Intel Xeon).", "Together these used 34 vCPU-minutes."]}}